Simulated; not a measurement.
{"formula": "SnPO4", "space_group": "C2/m", "property": "effective masses", "method": {"name": "r²SCAN without spin–orbit coupling or phonons, as the bare bands' conductivity masses, averaged over each edge's carriers at 300 K", "program": "The DFT code and BoltzTraP2 26.3.1", "known_error": "In our tests against HSE06 with spin–orbit coupling, r²SCAN's mean masses were 8% off for the electrons of 12 semiconductors and 13% off for the holes of nine, which were mostly too light."}, "notes": ["A carrier's mass is the harmonic mean over directions.", "The distance to the next band is the least at one k-point, among the states within 0.1 eV of the edge.", "Coordinates of k are in the reciprocal axes of the conventional cell.", "The remaining notes are on the crystal's structure and ground state.", "The gap in r²SCAN is typically 20 to 30% too narrow, by our tests."], "structure": {"cell": {"a": 8.092, "b": 5.29, "c": 7.502, "beta": 91.69}, "sites": [["Sn", "2a", 0, 0, 0], ["Sn", "2c", 0, 0, 0.5], ["P", "4i", 0.362, 0, 0.2181], ["O", "4i", 0.2435, 0, 0.0554], ["O", "4i", 0.2872, 0, 0.3994], ["O", "8j", 0.0261, 0.2605, 0.7983]], "relaxed_in": "r²SCAN", "starting_structure": "a calculated one from the Open Quantum Materials Database"}, "values": {"electron_mass_mₑ": 0.52, "electron_masses_by_direction_mₑ": {"at 6° from the normal to the ab plane": 0.41, "along b": 0.48, "at 6° from a": 0.83}, "electron_density_of_states_mass_mₑ": 0.53, "effective_density_of_conduction_states_at_300_K_per_cm3": 9.6e+18, "conduction_bottom_at": "zone-boundary point k = (0, 0, 0.5)", "distance_to_the_next_conduction_band_eV": 1.11, "hole_mass_mₑ": 2.5, "hole_masses_by_direction_mₑ": {"at 17° from c": 1.4, "along b": 2.6, "at 17° from the normal to the bc plane": 9.3}, "hole_density_of_states_mass_mₑ": 4.4, "effective_density_of_valence_states_at_300_K_per_cm3": 2.3e+20, "valence_top_at": "near k = (0, 0.49, 0.5)", "distance_to_the_next_valence_band_eV": 0.78}, "ground_state": {"method": "r²SCAN", "program": "dft", "energy_above_hull_meV_per_atom": 47, "magnetic_order": "none"}, "notes_on_the_results": {"notes": ["The remaining notes are on the crystal's structure and ground state.", "The crystal lies 47 meV per atom above another structure of this formula, one built by analogy with a form of PbSnP₂O₈, in space group P2_1/c."]}, "run_times": {"this_property": ["r²SCAN single point with band energies, 5 runs (12 atoms, 63 k-points): from 7 s (bands at 105 k-points) to 13 s (bands at 320 k-points) on 16 vCPUs (AMD EPYC), summing to 48 s.", "r²SCAN single point with band energies (12 atoms, 63 k-points, bands at 1 k-point): 8 s on 4 vCPUs (AMD EPYC).", "BoltzTraP2, band interpolation and Boltzmann transport (12 atoms, 2 bands, 621 irreducible k-points): 8 s on 4 vCPUs (AMD EPYC).", "Together these used 14 vCPU-minutes."]}}